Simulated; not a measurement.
{"formula": "HfGeO4", "space_group": "I4_1/a", "property": "relaxed structure and ground state", "method": {"name": "r²SCAN", "program": "dft", "spin_orbit_shift_from": {"band gap": "r²SCAN+SOC", "formation energy": "r²SCAN+SOC"}, "in_general": "The crystal is relaxed with density functional theory in a plane-wave PAW code, using r²SCAN, a meta-GGA functional, with spin. DFT starts from a learned potential's guess (PET-MAD or PET-OMat) where that lies near the starting structure, and from the starting structure too where the guess goes far. A few collinear magnetic orders are tried wherever a moment survives, and the relaxation keeps the starting symmetry unless such an order lowers it. All this is at 0 K, for perfectly ordered crystals, without zero-point energy, spin–orbit coupling, a Hubbard U or long-range dispersion forces.", "caveats": ["In tests, the formation energies of hafnium's oxides and nitrides differed by up to 0.07 eV per atom between programs that used the same functional."]}, "structure": {"origin_choice": 2, "cell": {"a": 4.854, "c": 10.52}, "sites": [["Hf", "4a", 0, 0.25, 0.125], ["Ge", "4b", 0, 0.25, 0.625], ["O", "16f", 0.1725, 0.0183, 0.2933]], "relaxed_in": "r²SCAN", "starting_structure": "a measured one from the Crystallography Open Database", "before_relaxation": {"space_group": "I4_1/a", "origin_choice": 2, "cell": {"a": 4.862, "c": 10.497}, "sites": [["Hf", "4a", 0, 0.25, 0.125], ["Ge", "4b", 0, 0.25, 0.625], ["O", "16f", 0.1739, 0.0178, 0.2919]]}}, "values": {"volume_Å3_per_atom": 10.33, "density_g_per_cm3": 8.44, "formation_energy_eV_per_atom": -2.828, "cohesive_energy_eV_per_atom": 6.43, "band_gap_eV": 5.0, "least_direct_gap_eV": 5.14, "formation_energy_with_spin_orbit_eV_per_atom": -2.824, "band_gap_with_spin_orbit_eV": 4.99, "magnetic_order": "none"}, "measured": ["Measured at an unlisted temperature: a = 4.862 Å and c = 10.497 Å (Ennaciri et al., Journal of the Less Common Metals, 1986; COD 1001684). The relaxed volume is 0.1% smaller. In the measured cell, the relaxed fractional coordinates put every atom within 0.02 Å of its measured place."], "notes_on_the_results": {"notes": ["Relaxed HfGeO₄: space group I4_1/a, 12 atoms in the primitive cell, 10.33 Å³ per atom, 8.44 g/cm³", "Neighbours: Hf has 8 O (4 at 2.13 and 4 at 2.26 Å) [HfO₈ triangular dodecahedron]. Ge has 4 O at 1.77 Å [GeO₄ tetrahedron, angles 104 to 122°]. O has 1 Ge at 1.77 Å and 2 Hf at 2.13 and 2.26 Å. The shortest Hf–Ge distance is 3.43 Å, Hf–Hf 3.58 Å and Ge–Ge 3.58 Å.", "Formation energy: −2.828 eV per atom, from hcp Hf (space group P6_3/mmc), Ge (space group Fd-3m) and O₂ molecules.", "Magnetism: no moments survive from a start with parallel spins.", "Band gap (r²SCAN): 5.00 eV, indirect, from Γ to a point near k = (0.58, 0.15, 0.01). The least direct gap is 5.14 eV, at a point near k = (0.6, 0.13, 0.03). Here k is in the reciprocal axes of the conventional cell.", "Band gap in r²SCAN, with spin–orbit coupling: 4.99 eV, against 5.00 eV without it. With it the least direct gap is 5.13 eV.", "In r²SCAN the coupling raises the formation energy by 0.004 eV per atom, to −2.824."]}, "run_times": {"this_calculation": ["r²SCAN single point, 3 runs (12 atoms): from 6 s (4×4×4 k-mesh) to 16 s (432 k-points) on 4 vCPUs, summing to 29 s.", "r²SCAN relaxation (12 atoms, 75 k-points, 5 steps): 4 s on 16 vCPUs (AMD EPYC).", "r²SCAN single point with band energies, 3 runs (12 atoms, 75 k-points): from 3 s (bands at 19 k-points) to 8 s (bands at 81 k-points) on 4 vCPUs, summing to 17 s.", "r²SCAN+SOC single point with band energies (12 atoms, 4×4×4 k-mesh, bands at 11 k-points): 21 s on 4 vCPUs (AMD EPYC 9R45).", "Together these used 5.5 vCPU-minutes."]}}